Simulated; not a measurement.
{"formula": "SiC", "space_group": "P6_3mc", "property": "point defect", "of": {"defect": "As on Si's site", "site": ["Si", "2b", "1/3", "2/3", 0.8333]}, "method": {"name": "HSE06 supercell at one k-point, with the atoms relaxed from where r²SCAN left them after a search in PBEsol, and corrected for its size, with r²SCAN's changes of energy in a larger supercell of 228 atoms", "program": "VASP 6.6.1, with our DFT code for the band gap and the permittivities, and pydefect 0.10.1 for the correction", "known_error": "Twenty donors' levels were 0.13 eV from measured ones on average, but the eight deeper than 0.1 eV were 0.3 off and the worst 1.2; those tests had no larger supercell and no relaxation in the hybrid."}, "notes": ["A DX centre isn't ruled out, since the search has missed that deep state of charge −1 in other such donors. Only the nearest neighbours are listed, so longer bonds may be left out. An element's sites are numbered in the order in which the structure lists them.", "The remaining notes are on the crystal's structure and ground state.", "The gap in r²SCAN is typically 20 to 30% too narrow, by our tests."], "caution": "Some of these results are doubtful; see the notes after them.", "values": {"host_band_gap_eV": 2.92, "stable_charges": [1, 0], "further_charges_may_be_stable": true, "transition_levels": [{"charges": "+1/0", "above_valence_band_eV": 2.83, "below_conduction_band_eV": 0.08, "kind": "shallow donor"}]}, "measured": ["Measured on SiC (4H, P63mc): defect level below the conduction band 127 meV, or 0.127 eV (for As, donor, cubic site).", "Measured on SiC (4H, P63mc): defect level below the conduction band 66.8 meV (for As, donor, hexagonal site).", "Measured on SiC (4H, P63mc): defect level below the conduction band 127 meV (for As, donor, cubic site)."], "structure": {"cell": {"a": 3.078, "c": 15.106}, "sites": [["Si", "2a", 0, 0, 0], ["Si", "2b", "1/3", "2/3", 0.1668], ["Si", "2b", "1/3", "2/3", 0.8333], ["C", "2a", 0, 0, 0.3746], ["C", "2b", "1/3", "2/3", 0.0418], ["C", "2b", "1/3", "2/3", 0.7083]], "relaxed_in": "r²SCAN", "starting_structure": "a measured one from the Crystallography Open Database"}, "ground_state": {"method": "r²SCAN", "program": "our DFT code", "energy_above_hull_meV_per_atom": 0, "magnetic_order": "none"}, "notes_on_the_results": {"notes": ["Charges from +1 to −1 were calculated, in a supercell of 108 atoms whose images lie 9.2 Å apart. There, at one mean-value k-point, away from Γ, VASP relaxed 27 defect structures with PBEsol, and then, with r²SCAN, the best at each charge that the defect held. A relaxation stops, often at its first step in the second functional, once it is predicted to gain under 4 meV more in the first or 8 meV in the second, and that gain is counted. One that runs out of steps may have up to 50 meV left. The size correction (after Kumagai and Oba) uses a static permittivity of 9.8 to 10.2 by axis. Each of three sites of Si had its own search through the charges. The numbers here are for the site Si3, on which the defect costs least in r²SCAN, to within 0.05 eV, at a charge of +1.", "VASP then relaxed the perfect cell and two of the defect's structures in HSE06, on the same lattice. The perfect cell's atoms hardly moved. The valence-band top is the perfect cell's highest level, moved by r²SCAN's step from its k-point to the true top, and the gap of 2.9 eV is HSE06's by our DFT code.", "With r²SCAN, VASP also relaxed the states that are stable or nearly so in a larger supercell, of 228 atoms whose images lie 13.4 Å apart, and corrected them likewise. That changed their energies by −0.02 eV at +1 and −0.20 eV at 0. HSE06 wasn't run in that cell, and its energies at those charges are given the same changes.", "As the Fermi level rises through the gap, the defect's charge goes from +1 to 0. (+1/0) is shallow: no deeper state of its electron was found, and a hydrogen-like model with a calculated band mass of 0.58 free-electron masses binds it by roughly 0.081 eV. No negative state was found to be stable in the gap.", "Counting from the valence-band top, the study from r²SCAN's energies, in the same gap, has (+1/0) shallow, about 0.081 eV from the conduction-band bottom by a hydrogen-like model.", "At a charge of +1, it has 4 C at 1.93 Å, where Si had 4 C at 1.89 Å.", "The defect's own relaxation in HSE06 gained 0.00 eV at +1 and 0.01 eV at 0.", "The levels on the other sites are only for information, and are from r²SCAN's energies in the first supercell, counted from HSE06's valence-band top. On Si2 it costs as much in mid-gap, and has (+1/0) shallow, about 0.081 eV from the conduction-band bottom by a hydrogen-like model. On Si1 it costs 0.02 eV more in mid-gap, and has (+1/0) shallow, about 0.081 eV from the conduction-band bottom by a hydrogen-like model.", "A shallow level's depth isn't the hybrid's own, since the model takes its mass and permittivity from the study in r²SCAN. HSE06 often makes so wide a gap too narrow, by a few tenths of an eV or, in the widest, by over 2 eV, so levels may lie further from one edge or both than is given, and one just inside the true gap may be missed.", "The remaining notes are on the crystal's structure and ground state.", "One structure of this formula that might lie lower, SiC (a second form in space group R3m, with 98 atoms in its primitive cell), went uncalculated, so the energy above the hull may be too low."]}, "run_times": {"this_property": ["Our DFT code, r²SCAN single point (12 atoms, 128 k-points): 3 s on 4 vCPUs (AMD EPYC).", "Our DFT code, HSE06 single point (12 atoms, 128 k-points): 12 s on 16 vCPUs (AMD EPYC).", "Our DFT code, r²SCAN single point with band energies (12 atoms, 200 k-points, bands at 4 k-points): 6 s on 4 vCPUs (AMD EPYC).", "Our DFT code, r²SCAN DFPT Γ-point phonons, permittivity and Born charges with their ground state (12 atoms, 128 k-points, 128-point k-mesh for the density and further k-points of its own for the field's response): 23 s on 16 vCPUs (AMD EPYC).", "pydefect, finite-size charge corrections, 30 runs: 1 to 5 s each on 4 vCPUs (AMD EPYC), summing to 1.7 min.", "Its runs, timed or not, include those on the perfect crystal, and the semilocal search for the defect's structures."]}}